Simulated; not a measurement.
{"material": "amorphous Zn₀.₈B₀.₂O₁.₁ on Si", "family": "amorphous insulators on silicon, germanium and other cubic channels", "design": {"channel": "Si", "host": "Zn", "guest": "B", "share": 0.2, "nitrogen": 0}, "what": "one periodic stack of amorphous Zn₀.₈B₀.₂O₁.₁ and Si(001), with two interfaces", "formula": "Zn56B14O93Si88", "method": "A stack is periodic, with two abrupt interfaces on Si(001), and has no native oxide, interlayer, hydrogen or fixed charge. The insulator has just enough extra anions to take the electrons of the faces' cut bonds. The insulator was melted and quenched between the faces by the learned potential PET-MAD, with every mass set to 25 u, under restraints that keep the channel whole, its back bonds free of anions, the anions apart and the film unpolarised. Then r²SCAN relaxed it for up to about eight steps at one k-point, with the channel's inner planes held, and lined up the two sides by the potentials at their atoms. The insulator's edges are medians over 6 cells of the glass alone, which PET-MAD quenched and r²SCAN relaxed. They are from PBE0 with 1/ε∞ of exact exchange, in one snapshot of PET-MAD's zero-point and 300 K vibrations. The channel's edges are HSE06's at r²SCAN's lattice, with the valence edge raised as spin–orbit coupling raises r²SCAN's. The code is our DFT code, but for the channel's lattice and spin–orbit shift and the glass's ε∞, which are VASP's.", "check_against_measurements": {"summary": "This method failed its check, against internal photoemission from one group on 12 channels and photoemission from seven groups on silicon. Between channels, a change in the insulator's conduction edge over the channel's valence edge was 0.68 eV off (root mean square), where 0.5 was allowed and predicting no change gives 0.70. A change of insulator was 0.69 eV off for electrons, against 0.64, and 0.87 for holes, against 0.92. Without silica, both were about twice as far off as predicting no change. Against internal photoemission, the conduction edges of insulators other than silica lay 0.5 eV too low on silicon, on average, and 0.5 eV too high on germanium. Barriers for holes were 0.7 eV too high on average, and Al₂O₃'s and HfO₂'s on silicon 0.9 to 2.3 eV too high. Nine of the alloy channels weren't compared, SiGe among them. The channel's gap, which the barrier for electrons subtracts, is unchecked, as are the density, the permittivity and the bonds.", "properties": {}}, "caveats": ["The potential feels no long-range field, and it sets where the ions near the interface end up, and so the interface's dipole. Melting eight pairs again in r²SCAN moved their mean barriers by up to 0.7 eV, and the standard errors leave that out.", "A stack has a gap if r²SCAN gives it over 0.3 eV at its one k-point. The others are averaged in, and the mean is unsound if they are the majority.", "By our own rule, a cell is partly crystallised if its cations' strongest Bragg peak is over half a perfect crystal's. Glassy ones have 0.15 to 0.4 of it, and some lie between.", "The hybrid's gaps of these glasses can miss those of real films by about 2 eV either way. Silica's is 9.9 eV against a measured 8.9 (Afanas'ev and Stesmans, 2000)."], "this_stack": {"electron_barrier_ev": null, "hole_barrier_ev": null, "r2scan_gap_at_one_k_point_ev": 0.051}, "mean_of_all_stacks": {"electron_barrier_ev": null, "hole_barrier_ev": null, "percent_with_a_gap": 40.0}, "partly_crystallised": false, "strongest_bragg_peak_of_the_cations": 0.176, "mean_atom_of_the_channel_faces": {"bonds_to_insulator_anions": 2.125, "bonds_to_insulator_cations": 0.0, "bonds_along_the_face": 0.0, "share_with_under_four_bonds": 0.0}, "largest_force_left_ev_angstrom": 0.171, "quench_ps": 15.3, "structure_from_learned_potential": {"lattice_angstrom": [[10.88, 0.0, 0.0], [0.0, 10.88, 0.0], [0.0, 0.0, 32.807]], "sites_fractional": [["Si", 0.0246, 0.0217, 0.4208], ["Si", 0.2362, 0.2306, 0.4155], ["Si", 0.9609, 0.4694, 0.4115], ["Si", 0.2436, 0.7589, 0.4158], ["Si", 0.5177, 0.0311, 0.4075], ["Si", 0.737, 0.2437, 0.4134], ["Si", 0.5219, 0.5302, 0.4224], ["Si", 0.7368, 0.7333, 0.4151], ["Si", 0.121, 0.3711, 0.3753], ["Si", 0.3671, 0.1289, 0.369], ["Si", 0.1173, 0.8776, 0.3738], ["Si", 0.3765, 0.6298, 0.3771], ["Si", 0.6169, 0.3822, 0.3757], ["Si", 0.8807, 0.1262, 0.3762], ["Si", 0.6249, 0.8721, 0.3735], ["Si", 0.8695, 0.6229, 0.3713], ["Si", 0.0003, 0.2488, 0.332], ["Si", 0.245, 0.9968, 0.331], ["Si", 0.9976, 0.7494, 0.332], ["Si", 0.251, 0.5005, 0.3348], ["Si", 0.4993, 0.2554, 0.3317], ["Si", 0.7545, 0.9994, 0.3334], ["Si", 0.4983, 0.749, 0.3323], ["Si", 0.7445, 0.4975, 0.3314], ["Si", 0.125, 0.125, 0.2902], ["Si", 0.375, 0.375, 0.2902], ["Si", 0.125, 0.625, 0.2902], ["Si", 0.375, 0.875, 0.2902], ["Si", 0.625, 0.125, 0.2902], ["Si", 0.875, 0.375, 0.2902], ["Si", 0.625, 0.625, 0.2902], ["Si", 0.875, 0.875, 0.2902], ["Si", 0.0, 0.0, 0.2487], ["Si", 0.25, 0.25, 0.2487], ["Si", 0.0, 0.5, 0.2487], ["Si", 0.25, 0.75, 0.2487], ["Si", 0.5, 0.0, 0.2487], ["Si", 0.75, 0.25, 0.2487], ["Si", 0.5, 0.5, 0.2487], ["Si", 0.75, 0.75, 0.2487], ["Si", 0.125, 0.375, 0.2073], ["Si", 0.375, 0.125, 0.2073], ["Si", 0.125, 0.875, 0.2073], ["Si", 0.375, 0.625, 0.2073], ["Si", 0.625, 0.375, 0.2073], ["Si", 0.875, 0.125, 0.2073], ["Si", 0.625, 0.875, 0.2073], ["Si", 0.875, 0.625, 0.2073], ["Si", 0.0, 0.25, 0.1658], ["Si", 0.25, 0.0, 0.1658], ["Si", 0.0, 0.75, 0.1658], ["Si", 0.25, 0.5, 0.1658], ["Si", 0.5, 0.25, 0.1658], ["Si", 0.75, 0.0, 0.1658], ["Si", 0.5, 0.75, 0.1658], ["Si", 0.75, 0.5, 0.1658], ["Si", 0.125, 0.125, 0.1244], ["Si", 0.375, 0.375, 0.1244], ["Si", 0.125, 0.625, 0.1244], ["Si", 0.375, 0.875, 0.1244], ["Si", 0.625, 0.125, 0.1244], ["Si", 0.875, 0.375, 0.1244], ["Si", 0.625, 0.625, 0.1244], ["Si", 0.875, 0.875, 0.1244], ["Si", 0.9989, 0.9984, 0.0815], ["Si", 0.2535, 0.2472, 0.0826], ["Si", 0.0008, 0.5036, 0.0821], ["Si", 0.2485, 0.7511, 0.0815], ["Si", 0.5045, 0.996, 0.0799], ["Si", 0.7503, 0.2457, 0.082], ["Si", 0.5027, 0.5001, 0.0835], ["Si", 0.7483, 0.7516, 0.0809], ["Si", 0.1257, 0.3732, 0.0427], ["Si", 0.376, 0.1203, 0.0392], ["Si", 0.1233, 0.8744, 0.0384], ["Si", 0.3814, 0.6269, 0.0426], ["Si", 0.627, 0.3757, 0.0418], ["Si", 0.8719, 0.1202, 0.0388], ["Si", 0.6299, 0.8735, 0.0348], ["Si", 0.8761, 0.6298, 0.0394], ["Si", 0.0021, 0.2481, 0.9995], ["Si", 0.217, 0.0308, 0.9979], ["Si", 0.9791, 0.7712, 0.9951], ["Si", 0.2729, 0.4801, 0.0044], ["Si", 0.486, 0.2678, 0.0007], ["Si", 0.7751, 0.9838, 0.9894], ["Si", 0.4911, 0.7508, 0.9954], ["Si", 0.7864, 0.4658, 0.002], ["O", 0.5428, 0.2366, 0.9571], ["Zn", 0.9477, 0.3003, 0.6795], ["Zn", 0.7164, 0.5704, 0.6874], ["Zn", 0.8739, 0.8475, 0.7497], ["Zn", 0.5039, 0.8944, 0.4953], ["O", 0.9778, 0.4247, 0.8763], ["O", 0.8434, 0.5779, 0.6071], ["Zn", 0.4662, 0.3736, 0.6536], ["O", 0.085, 0.0383, 0.55], ["Zn", 0.8502, 0.4311, 0.573], ["O", 0.2946, 0.0498, 0.5272], ["O", 0.1847, 0.8573, 0.607], ["Zn", 0.677, 0.7804, 0.6761], ["Zn", 0.9681, 0.1077, 0.5117], ["O", 0.6147, 0.4651, 0.6518], ["O", 0.741, 0.0367, 0.9431], ["Zn", 0.5706, 0.8847, 0.8638], ["O", 0.8074, 0.2838, 0.6078], ["O", 0.8016, 0.7928, 0.4534], ["Zn", 0.8452, 0.0004, 0.6625], ["O", 0.9724, 0.9318, 0.7112], ["O", 0.2372, 0.5198, 0.958], ["Zn", 0.0135, 0.0957, 0.7305], ["Zn", 0.5844, 0.0487, 0.643], ["Zn", 0.84, 0.3556, 0.4865], ["B", 0.2017, 0.1402, 0.7987], ["O", 0.1132, 0.0609, 0.7831], ["Zn", 0.3014, 0.3115, 0.8461], ["Zn", 0.4879, 0.8048, 0.5867], ["O", 0.3591, 0.745, 0.8071], ["Zn", 0.9294, 0.5482, 0.7273], ["Zn", 0.1876, 0.6253, 0.7141], ["O", 0.1221, 0.8303, 0.8164], ["O", 0.3178, 0.0922, 0.8068], ["O", 0.8723, 0.8582, 0.5492], ["O", 0.7465, 0.0707, 0.6098], ["Zn", 0.5873, 0.3862, 0.5353], ["O", 0.4586, 0.4816, 0.9019], ["Zn", 0.1854, 0.295, 0.5995], ["Zn", 0.0202, 0.9735, 0.8318], ["O", 0.0692, 0.3697, 0.6407], ["Zn", 0.1365, 0.1557, 0.9211], ["O", 0.4762, 0.254, 0.527], ["Zn", 0.2683, 0.9233, 0.7953], ["B", 0.7979, 0.171, 0.5891], ["Zn", 0.885, 0.3668, 0.9243], ["O", 0.6269, 0.1306, 0.4063], ["O", 0.1273, 0.6487, 0.596], ["Zn", 0.354, 0.525, 0.589], ["O", 0.6354, 0.9904, 0.8234], ["Zn", 0.1661, 0.6529, 0.9285], ["Zn", 0.2993, 0.9818, 0.6301], ["Zn", 0.4673, 0.2143, 0.7181], ["Zn", 0.3231, 0.3489, 0.5075], ["Zn", 0.6434, 0.5756, 0.6052], ["O", 0.5226, 0.5222, 0.5665], ["Zn", 0.065, 0.677, 0.7927], ["O", 0.9983, 0.2776, 0.4976], ["Zn", 0.572, 0.1144, 0.9189], ["O", 0.3942, 0.8501, 0.9795], ["O", 0.3467, 0.8452, 0.7454], ["O", 0.0546, 0.6938, 0.499], ["O", 0.9963, 0.2465, 0.948], ["Zn", 0.5175, 0.1309, 0.8124], ["O", 0.766, 0.4743, 0.952], ["Zn", 0.0407, 0.8085, 0.6727], ["O", 0.2128, 0.7891, 0.6918], ["Zn", 0.8576, 0.0661, 0.8987], ["O", 0.7182, 0.323, 0.8183], ["Zn", 0.991, 0.2588, 0.8507], ["O", 0.8564, 0.3681, 0.4239], ["Zn", 0.2805, 0.0106, 0.4705], ["B", 0.84, 0.6128, 0.8042], ["B", 0.2191, 0.7358, 0.6034], ["O", 0.4775, 0.7658, 0.5288], ["O", 0.7472, 0.4341, 0.5263], ["Zn", 0.3751, 0.454, 0.7612], ["O", 0.2262, 0.0195, 0.9479], ["O", 0.1165, 0.1403, 0.0003], ["O", 0.3046, 0.2808, 0.4544], ["O", 0.5942, 0.0188, 0.527], ["O", 0.8938, 0.686, 0.7684], ["O", 0.1486, 0.6536, 0.4337], ["O", 0.3759, 0.3713, 0.9898], ["Zn", 0.445, 0.6624, 0.9071], ["O", 0.9256, 0.3093, 0.797], ["Zn", 0.2072, 0.3497, 0.6809], ["O", 0.6303, 0.6338, 0.4278], ["O", 0.3022, 0.8477, 0.4496], ["O", 0.8317, 0.1479, 0.5495], ["O", 0.174, 0.2886, 0.5404], ["O", 0.8467, 0.1545, 0.6956], ["O", 0.8043, 0.2369, 0.88], ["Zn", 0.7167, 0.3104, 0.6609], ["O", 0.5648, 0.1456, 0.7569], ["O", 0.1715, 0.2601, 0.8079], ["O", 0.417, 0.3857, 0.8114], ["B", 0.6694, 0.6391, 0.8532], ["O", 0.4726, 0.0256, 0.4561], ["O", 0.8804, 0.8785, 0.981], ["O", 0.0304, 0.6278, 0.6836], ["O", 0.7412, 0.6797, 0.8218], ["O", 0.2435, 0.1189, 0.5939], ["O", 0.3401, 0.7013, 0.6044], ["O", 0.7976, 0.9866, 0.7743], ["O", 0.362, 0.3563, 0.7118], ["O", 0.9934, 0.5264, 0.4572], ["O", 0.2974, 0.7537, 0.9019], ["Zn", 0.3523, 0.9127, 0.9269], ["O", 0.4756, 0.9901, 0.8949], ["B", 0.0667, 0.6277, 0.464], ["Zn", 0.0101, 0.5443, 0.6312], ["O", 0.6764, 0.9546, 0.6846], ["Zn", 0.9217, 0.821, 0.4935], ["Zn", 0.0223, 0.909, 0.584], ["Zn", 0.7058, 0.0772, 0.7307], ["B", 0.7075, 0.2577, 0.8546], ["Zn", 0.4498, 0.0965, 0.5585], ["O", 0.3145, 0.3926, 0.6269], ["Zn", 0.6159, 0.5159, 0.9289], ["Zn", 0.5391, 0.4222, 0.851], ["O", 0.2555, 0.2676, 0.8975], ["Zn", 0.0751, 0.3572, 0.7671], ["O", 0.5878, 0.222, 0.8629], ["O", 0.1535, 0.1053, 0.4321], ["O", 0.4777, 0.4936, 0.4676], ["Zn", 0.7433, 0.9793, 0.5533], ["O", 0.1318, 0.5816, 0.8704], ["O", 0.3518, 0.6231, 0.7445], ["Zn", 0.332, 0.3885, 0.9287], ["O", 0.3243, 0.9792, 0.6878], ["Zn", 0.5854, 0.1578, 0.4888], ["B", 0.8211, 0.3771, 0.8008], ["O", 0.5796, 0.7161, 0.8688], ["O", 0.8122, 0.494, 0.7856], ["O", 0.5583, 0.2156, 0.6655], ["O", 0.644, 0.7571, 0.6135], ["O", 0.6785, 0.5227, 0.8688], ["B", 0.2946, 0.8737, 0.706], ["O", 0.9244, 0.8668, 0.6317], ["O", 0.1036, 0.5323, 0.7586], ["B", 0.0626, 0.3351, 0.5281], ["O", 0.0875, 0.2583, 0.7176], ["B", 0.3566, 0.7302, 0.7662], ["O", 0.9493, 0.6027, 0.833], ["B", 0.205, 0.0731, 0.5561], ["Zn", 0.1268, 0.5805, 0.5406], ["Zn", 0.2332, 0.7185, 0.8491], ["O", 0.723, 0.2329, 0.4637], ["B", 0.758, 0.9801, 0.8145], ["O", 0.4654, 0.9819, 0.6048], ["B", 0.0175, 0.5347, 0.8612], ["O", 0.2914, 0.5163, 0.5305], ["O", 0.8436, 0.9654, 0.8449], ["Zn", 0.4464, 0.603, 0.5136], ["O", 0.8326, 0.4324, 0.6951], ["O", 0.546, 0.666, 0.9581], ["Zn", 0.8219, 0.7535, 0.5971], ["O", 0.9788, 0.9846, 0.4667], ["O", 0.0163, 0.4381, 0.5473], ["O", 0.0281, 0.7077, 0.9549], ["O", 0.8932, 0.3639, 0.0016], ["O", 0.0265, 0.0998, 0.8753]]}, "structure_after_r2scan": {"lattice_angstrom": [[10.88, 0.0, 0.0], [0.0, 10.88, 0.0], [0.0, 0.0, 32.807]], "sites_fractional": [["Si", 0.0181, 0.0161, 0.4194], ["Si", 0.2338, 0.2222, 0.4161], ["Si", 0.9628, 0.4691, 0.4122], ["Si", 0.2474, 0.7674, 0.4186], ["Si", 0.5223, 0.0312, 0.408], ["Si", 0.7399, 0.2449, 0.415], ["Si", 0.5195, 0.5264, 0.4221], ["Si", 0.7326, 0.73, 0.4171], ["Si", 0.1251, 0.3725, 0.3767], ["Si", 0.3682, 0.1263, 0.3695], ["Si", 0.1174, 0.8748, 0.3739], ["Si", 0.3761, 0.6332, 0.378], ["Si", 0.6175, 0.3816, 0.3756], ["Si", 0.8788, 0.1251, 0.3755], ["Si", 0.6264, 0.8708, 0.374], ["Si", 0.869, 0.6232, 0.3728], ["Si", 0.0023, 0.2489, 0.333], ["Si", 0.2446, 0.9959, 0.3314], ["Si", 0.997, 0.7478, 0.3324], ["Si", 0.2521, 0.5024, 0.3353], ["Si", 0.4994, 0.2545, 0.3321], ["Si", 0.7532, 0.9988, 0.3334], ["Si", 0.4991, 0.749, 0.3328], ["Si", 0.7451, 0.4981, 0.3321], ["Si", 0.125, 0.125, 0.2902], ["Si", 0.375, 0.375, 0.2902], ["Si", 0.125, 0.625, 0.2902], ["Si", 0.375, 0.875, 0.2902], ["Si", 0.625, 0.125, 0.2902], ["Si", 0.875, 0.375, 0.2902], ["Si", 0.625, 0.625, 0.2902], ["Si", 0.875, 0.875, 0.2902], ["Si", 0.0, 0.0, 0.2487], ["Si", 0.25, 0.25, 0.2487], ["Si", 0.0, 0.5, 0.2487], ["Si", 0.25, 0.75, 0.2487], ["Si", 0.5, 0.0, 0.2487], ["Si", 0.75, 0.25, 0.2487], ["Si", 0.5, 0.5, 0.2487], ["Si", 0.75, 0.75, 0.2487], ["Si", 0.125, 0.375, 0.2073], ["Si", 0.375, 0.125, 0.2073], ["Si", 0.125, 0.875, 0.2073], ["Si", 0.375, 0.625, 0.2073], ["Si", 0.625, 0.375, 0.2073], ["Si", 0.875, 0.125, 0.2073], ["Si", 0.625, 0.875, 0.2073], ["Si", 0.875, 0.625, 0.2073], ["Si", 0.0, 0.25, 0.1658], ["Si", 0.25, 0.0, 0.1658], ["Si", 0.0, 0.75, 0.1658], ["Si", 0.25, 0.5, 0.1658], ["Si", 0.5, 0.25, 0.1658], ["Si", 0.75, 0.0, 0.1658], ["Si", 0.5, 0.75, 0.1658], ["Si", 0.75, 0.5, 0.1658], ["Si", 0.125, 0.125, 0.1244], ["Si", 0.375, 0.375, 0.1244], ["Si", 0.125, 0.625, 0.1244], ["Si", 0.375, 0.875, 0.1244], ["Si", 0.625, 0.125, 0.1244], ["Si", 0.875, 0.375, 0.1244], ["Si", 0.625, 0.625, 0.1244], ["Si", 0.875, 0.875, 0.1244], ["Si", 0.9998, 0.9977, 0.0815], ["Si", 0.2551, 0.2461, 0.0833], ["Si", 0.0009, 0.5037, 0.0832], ["Si", 0.2496, 0.7505, 0.082], ["Si", 0.5055, 0.9955, 0.0803], ["Si", 0.7509, 0.2457, 0.0823], ["Si", 0.5031, 0.4996, 0.0838], ["Si", 0.7484, 0.753, 0.0814], ["Si", 0.1277, 0.3748, 0.0447], ["Si", 0.3789, 0.1207, 0.0398], ["Si", 0.1263, 0.8738, 0.0386], ["Si", 0.3818, 0.6268, 0.0432], ["Si", 0.6281, 0.3758, 0.0421], ["Si", 0.8736, 0.1222, 0.0391], ["Si", 0.6314, 0.8753, 0.0351], ["Si", 0.8786, 0.6321, 0.0411], ["Si", 0.0083, 0.2494, 0.0017], ["Si", 0.2209, 0.0309, 0.9993], ["Si", 0.9816, 0.7706, 0.9964], ["Si", 0.2728, 0.4805, 0.006], ["Si", 0.4867, 0.2693, 0.0015], ["Si", 0.7784, 0.984, 0.9911], ["Si", 0.4924, 0.7515, 0.9974], ["Si", 0.7881, 0.4706, 0.0048], ["O", 0.5402, 0.2414, 0.9569], ["Zn", 0.941, 0.2995, 0.6828], ["Zn", 0.7291, 0.5569, 0.6866], ["Zn", 0.879, 0.8547, 0.7484], ["Zn", 0.501, 0.8827, 0.4934], ["O", 0.9775, 0.4341, 0.8806], ["O", 0.8474, 0.5694, 0.6101], ["Zn", 0.4643, 0.3628, 0.6574], ["O", 0.0878, 0.0297, 0.55], ["Zn", 0.8545, 0.4279, 0.5733], ["O", 0.2992, 0.0468, 0.5308], ["O", 0.1829, 0.8496, 0.6151], ["Zn", 0.6819, 0.7689, 0.6763], ["Zn", 0.9753, 0.1013, 0.5095], ["O", 0.6237, 0.4408, 0.6548], ["O", 0.745, 0.0371, 0.9446], ["Zn", 0.5854, 0.8909, 0.8649], ["O", 0.8002, 0.2747, 0.603], ["O", 0.791, 0.7884, 0.4569], ["Zn", 0.8451, 0.0018, 0.662], ["O", 0.9763, 0.9452, 0.7096], ["O", 0.234, 0.5192, 0.9596], ["Zn", 0.0471, 0.0874, 0.7326], ["Zn", 0.588, 0.0295, 0.641], ["Zn", 0.8451, 0.3542, 0.4876], ["B", 0.2228, 0.1418, 0.7983], ["O", 0.1314, 0.0602, 0.7855], ["Zn", 0.2996, 0.3332, 0.8463], ["Zn", 0.4911, 0.7925, 0.5855], ["O", 0.3686, 0.745, 0.8066], ["Zn", 0.9523, 0.5674, 0.7278], ["Zn", 0.2059, 0.6393, 0.7145], ["O", 0.1377, 0.8314, 0.8197], ["O", 0.3347, 0.0882, 0.8088], ["O", 0.876, 0.8444, 0.5501], ["O", 0.7445, 0.0614, 0.6071], ["Zn", 0.5946, 0.3791, 0.5363], ["O", 0.4646, 0.4862, 0.9037], ["Zn", 0.1871, 0.2918, 0.6014], ["Zn", 0.0341, 0.9756, 0.8344], ["O", 0.0691, 0.3647, 0.6429], ["Zn", 0.1448, 0.1607, 0.9219], ["O", 0.4855, 0.2452, 0.5286], ["Zn", 0.2888, 0.9183, 0.8012], ["B", 0.7961, 0.1606, 0.5853], ["Zn", 0.915, 0.3985, 0.9343], ["O", 0.6287, 0.1337, 0.4075], ["O", 0.127, 0.6461, 0.5961], ["Zn", 0.3573, 0.518, 0.589], ["O", 0.6458, 0.9987, 0.8243], ["Zn", 0.1738, 0.6596, 0.9308], ["Zn", 0.3029, 0.9804, 0.6325], ["Zn", 0.4412, 0.1632, 0.7117], ["Zn", 0.3303, 0.3357, 0.5083], ["Zn", 0.6457, 0.5616, 0.6089], ["O", 0.527, 0.5122, 0.5688], ["Zn", 0.0773, 0.6822, 0.7946], ["O", 0.0031, 0.2742, 0.4988], ["Zn", 0.5752, 0.1208, 0.9192], ["O", 0.3919, 0.848, 0.9811], ["O", 0.3789, 0.8542, 0.7464], ["O", 0.0584, 0.6896, 0.501], ["O", 0.0107, 0.2554, 0.9499], ["Zn", 0.5216, 0.1326, 0.8102], ["O", 0.771, 0.4893, 0.9548], ["Zn", 0.0572, 0.8219, 0.6705], ["O", 0.2191, 0.8181, 0.7005], ["Zn", 0.857, 0.0619, 0.8987], ["O", 0.7245, 0.3249, 0.8161], ["Zn", 0.9743, 0.263, 0.8573], ["O", 0.8586, 0.3679, 0.4254], ["Zn", 0.2917, 0.0351, 0.4713], ["B", 0.8496, 0.6197, 0.806], ["B", 0.2192, 0.7297, 0.6057], ["O", 0.4813, 0.7539, 0.5278], ["O", 0.7515, 0.4365, 0.5267], ["Zn", 0.3793, 0.4464, 0.7588], ["O", 0.2335, 0.0243, 0.949], ["O", 0.118, 0.1376, 0.0027], ["O", 0.3035, 0.2358, 0.4596], ["O", 0.5958, 0.0045, 0.5275], ["O", 0.9062, 0.6956, 0.77], ["O", 0.1591, 0.657, 0.4369], ["O", 0.3748, 0.3714, 0.9913], ["Zn", 0.4533, 0.6684, 0.909], ["O", 0.9388, 0.325, 0.8019], ["Zn", 0.2054, 0.3466, 0.6819], ["O", 0.6267, 0.6296, 0.4299], ["O", 0.3014, 0.8618, 0.4519], ["O", 0.8344, 0.1323, 0.5467], ["O", 0.1781, 0.2798, 0.5423], ["O", 0.8166, 0.1672, 0.6883], ["O", 0.8001, 0.226, 0.8769], ["Zn", 0.7043, 0.2754, 0.6558], ["O", 0.556, 0.1468, 0.7538], ["O", 0.2007, 0.2643, 0.8018], ["O", 0.4122, 0.4193, 0.8136], ["B", 0.6774, 0.6446, 0.8542], ["O", 0.4834, 0.0219, 0.4571], ["O", 0.8831, 0.8785, 0.9827], ["O", 0.0566, 0.6409, 0.6827], ["O", 0.7535, 0.6888, 0.8243], ["O", 0.2349, 0.1117, 0.5977], ["O", 0.3399, 0.6951, 0.6056], ["O", 0.8006, 0.9934, 0.7727], ["O", 0.3594, 0.3416, 0.7121], ["O", 0.0004, 0.526, 0.4575], ["O", 0.3031, 0.7559, 0.9026], ["Zn", 0.3601, 0.9163, 0.9285], ["O", 0.4852, 0.9907, 0.8964], ["B", 0.0735, 0.6269, 0.4654], ["Zn", 0.0144, 0.5412, 0.6343], ["O", 0.6798, 0.9445, 0.6848], ["Zn", 0.9219, 0.8117, 0.4934], ["Zn", 0.022, 0.9047, 0.5841], ["Zn", 0.699, 0.0784, 0.7294], ["B", 0.7068, 0.257, 0.8516], ["Zn", 0.458, 0.0844, 0.5588], ["O", 0.3152, 0.3915, 0.6286], ["Zn", 0.6221, 0.5186, 0.9297], ["Zn", 0.5424, 0.4297, 0.8514], ["O", 0.2579, 0.2767, 0.8967], ["Zn", 0.0833, 0.3613, 0.7686], ["O", 0.5845, 0.2311, 0.86], ["O", 0.1392, 0.1062, 0.4294], ["O", 0.472, 0.4818, 0.4665], ["Zn", 0.7468, 0.9637, 0.5513], ["O", 0.1429, 0.5768, 0.8711], ["O", 0.3667, 0.6286, 0.7428], ["Zn", 0.3371, 0.3927, 0.9299], ["O", 0.3364, 0.0042, 0.6929], ["Zn", 0.5951, 0.1463, 0.4898], ["B", 0.8287, 0.3861, 0.8022], ["O", 0.5889, 0.7221, 0.8705], ["O", 0.8157, 0.5033, 0.7883], ["O", 0.5373, 0.1932, 0.6611], ["O", 0.6454, 0.7447, 0.6142], ["O", 0.6838, 0.527, 0.8688], ["B", 0.3115, 0.894, 0.7118], ["O", 0.925, 0.8663, 0.6322], ["O", 0.1184, 0.539, 0.7595], ["B", 0.0678, 0.3284, 0.5297], ["O", 0.0829, 0.2546, 0.7196], ["B", 0.3749, 0.7342, 0.7653], ["O", 0.9606, 0.6065, 0.834], ["B", 0.2059, 0.0686, 0.5583], ["Zn", 0.1317, 0.5738, 0.5414], ["Zn", 0.2484, 0.7073, 0.8498], ["O", 0.7284, 0.2307, 0.4654], ["B", 0.767, 0.985, 0.8135], ["O", 0.4625, 0.9666, 0.6051], ["B", 0.0251, 0.5376, 0.8627], ["O", 0.2953, 0.5047, 0.5312], ["O", 0.8549, 0.9662, 0.8429], ["Zn", 0.4489, 0.5913, 0.5131], ["O", 0.8612, 0.4491, 0.6994], ["O", 0.5498, 0.6684, 0.96], ["Zn", 0.825, 0.7447, 0.5985], ["O", 0.9745, 0.9773, 0.4656], ["O", 0.0225, 0.4305, 0.5498], ["O", 0.0292, 0.7071, 0.9556], ["O", 0.8998, 0.372, 0.0007], ["O", 0.0294, 0.103, 0.8775]]}, "definitions": "The barrier for holes is the channel's valence edge less the insulator's, and that for electrons is the insulator's conduction edge less the channel's. By our own rule, the glass's valence edge passes over one filled level for every 20 anions, which in oxides usually puts it 0.2 to 0.7 eV under the highest, and with nitrogen can put it further. Its conduction edge passes over up to as many empty levels that are spread over fewer than ten atoms.", "notes_on_the_results": {"why_null": "Most of this design's stacks have no gap, so charge can cross their interfaces and pin the line-up. The mean barriers are left null, as are those of each stack with no gap."}, "run_times": ["r²SCAN and HSE06 on the channel's crystal in our DFT code (8 atoms): 26 s on 16 vCPUs (Intel Xeon).", "melt, quench and vibrations of the glass with PET-MAD, 6 runs (147 atoms): 1,580 to 2,356 s each on 4 vCPUs (Intel Xeon).", "r²SCAN relaxation of the glass in our DFT code, 6 runs (147 atoms): 173 to 1,139 s each on 16 vCPUs (AMD EPYC, Intel Xeon).", "levels of the glass in our DFT code, once with HSE06 and twice with dielectric-dependent PBE0, 6 runs (147 atoms): 688 to 1,293 s each on 16 vCPUs (AMD EPYC, Intel Xeon).", "melt and quench of the insulator on the channel with PET-MAD, 10 runs (251 atoms): 679 to 1,970 s each on 16 vCPUs (AMD EPYC, Intel Xeon).", "r²SCAN relaxation of the stack in our DFT code, 10 runs (251 atoms): 156 to 364 s each on 16 vCPUs (AMD EPYC, Intel Xeon)."]}